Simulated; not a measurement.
{"formula": "Ni2PtZn", "space_group": "P4/mmm", "property": "plasma frequency and Fermi velocity", "method": {"name": "r²SCAN", "program": "The DFT code and BoltzTraP2 26.3.1", "known_error": "In our tests on 28 metals, its plasma frequencies missed the measured ones by 13% in the median and were mostly too high, most of all in the magnets Fe and FeSn, at 1.7 and 2.6 times the measured."}, "notes": ["BoltzTraP2 interpolated the bands from 360 irreducible k-points. The sums over the Fermi surface are at 300 K, without spin–orbit coupling. The plasma frequency is Drude's, unscreened. All electrons are taken to have one mean free path λ, which isn't calculated. Correlations that make electrons heavier are left out.", "These are the figures of the magnetic order that is given, and can change much with that order.", "The remaining notes are on the crystal's structure and ground state.", "r²SCAN can give a metal moments that are too large, or that the real one lacks, and can choose the wrong order."], "values": {"plasma_frequency_eV": 5.88, "rms_fermi_velocity_1e5_m_per_s": 5.07, "resistivity_times_mean_free_path_1e-16_ohm_m2": 8.78, "lowest_plasma_frequency_eV": 5.45, "highest_plasma_frequency_eV": 6.08, "resistivity_times_mean_free_path_along_best_axis_1e-16_ohm_m2": 8.42, "resistivity_times_mean_free_path_along_worst_axis_1e-16_ohm_m2": 9.59, "spin_polarisation_of_current_percent": 24}, "structure": {"cell": {"a": 3.643, "c": 3.739}, "sites": [["Ni", "2e", 0, 0.5, 0.5], ["Pt", "1a", 0, 0, 0], ["Zn", "1c", 0.5, 0.5, 0]], "relaxed_in": "r²SCAN", "starting_structure": "a calculated one from the Alexandria database"}, "ground_state": {"method": "r²SCAN", "program": "dft", "energy_above_hull_meV_per_atom": 58, "magnetic_order": "ferromagnetic"}, "notes_on_the_results": {"notes": ["The plasma frequency is 6.08 eV in the ab plane and 5.45 along c, with a root mean square of 5.88.", "The resistivity times λ is 8.42 × 10⁻¹⁶ Ω m² in the ab plane and 9.59 along c, with a harmonic mean of 8.78.", "The mean plasma frequency is 4.62 eV for the majority spin and 3.63 eV for the minority spin, which add in squares. In these sums the two spins have 0.12 and 0.52 states per eV and atom, with root-mean-square velocities of 9.12 and 3.49 × 10⁵ m/s. With one relaxation time, the current's spin polarisation is 24%, in favour of the majority spin."]}, "run_times": {"this_property": ["r²SCAN single point with band energies (4 atoms, 4,056 k-points, bands at 150 k-points, spin-polarised): 27 s on 4 vCPUs (AMD EPYC).", "r²SCAN single point with band energies, 2 runs (4 atoms, 4,056 k-points, spin-polarised): 12 s (bands at 360 k-points) and 14 s (bands at 320 k-points) on 16 vCPUs (AMD EPYC).", "BoltzTraP2, band interpolation and Boltzmann transport, 2 runs (4 atoms, 11 bands): 29 s (150 irreducible k-points) and 32 s (360 irreducible k-points) on 4 vCPUs (AMD EPYC).", "Together these used 13 vCPU-minutes."]}}